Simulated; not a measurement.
{"formula": "Sr3WO6", "space_group": "P2_1/c", "property": "effective masses", "method": {"name": "r²SCAN without spin–orbit coupling or phonons, as the bare bands' conductivity masses, averaged over each edge's carriers at 300 K", "program": "The DFT code and BoltzTraP2 26.3.1", "known_error": "We have no test on bands as narrow as its holes', whose masses depend strongly on the functional, and whose real carriers often hop as small polarons, while in our tests the electrons' masses of 12 semiconductors were 8% off HSE06's."}, "notes": ["A carrier's mass is the harmonic mean over directions.", "The distance to the next band is the least at one k-point, among the states within 0.1 eV of the edge.", "Spin–orbit coupling on its heavy atoms can change the masses markedly.", "Coordinates of k are in the reciprocal axes of the conventional cell.", "The remaining notes are on the crystal's structure and ground state.", "In a wide-gap oxide of Ti, V, Nb, Ta, Mo or W, the gap in r²SCAN is typically 0 to 15% below the measured edge of absorption, by our tests."], "values": {"electron_mass_mₑ": 1.1, "electron_masses_by_direction_mₑ": {"along b": 0.84, "at 9° from a": 1.0, "at 9° from the normal to the ab plane": 1.8}, "electron_density_of_states_mass_mₑ": 1.1, "effective_density_of_conduction_states_at_300_K_per_cm3": 3.1e+19, "conduction_bottom_at": "Γ", "distance_to_the_next_conduction_band_eV": 0.0, "hole_mass_mₑ": 5.3, "hole_masses_by_direction_mₑ": {"at 15° from the normal to the ab plane": 4.4, "along b": 4.5, "at 15° from a": 9.2}, "hole_density_of_states_mass_mₑ": 12, "effective_density_of_valence_states_at_300_K_per_cm3": 1e+21, "valence_top_at": "zone-boundary point k = (0, 0.5, 0.5)", "distance_to_the_next_valence_band_eV": 0.0}, "structure": {"cell": {"a": 5.821, "b": 6.07, "c": 10.18, "beta": 124.89}, "sites": [["Sr", "2a", 0, 0, 0], ["Sr", "4e", 0.2314, 0.0519, 0.7454], ["W", "2d", 0.5, 0, 0.5], ["O", "4e", 0.1858, 0.1731, 0.4552], ["O", "4e", 0.2697, 0.7371, 0.4355], ["O", "4e", 0.385, 0.0467, 0.2828]], "relaxed_in": "r²SCAN", "starting_structure": "a calculated one from the Materials Project"}, "ground_state": {"method": "r²SCAN", "program": "dft", "energy_above_hull_meV_per_atom": 6, "magnetic_order": "none"}, "notes_on_the_results": {"notes": ["Two bands meet at the valence top.", "The remaining notes are on the crystal's structure and ground state.", "The crystal lies 6 meV per atom above another structure of this formula, one from the Materials Project in space group P1."]}, "run_times": {"this_property": ["r²SCAN single point with band energies, 5 runs (20 atoms, 36 k-points): from 9 s (bands at 63 k-points) to 21 s (bands at 320 k-points) on 16 vCPUs (AMD EPYC), summing to 83 s.", "r²SCAN single point with band energies (20 atoms, 36 k-points, bands at 1 k-point): 11 s on 4 vCPUs (AMD EPYC).", "BoltzTraP2, band interpolation and Boltzmann transport (20 atoms, 11 bands, 577 irreducible k-points): 7 s on 4 vCPUs (AMD EPYC).", "Together these used 23 vCPU-minutes."]}}